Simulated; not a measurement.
{"formula": "BaSi4O9", "space_group": "P-6c2", "property": "point defect", "of": {"defect": "interstitial H"}, "method": {"name": "DD-RSH-CAM supercell at one k-point, with the atoms relaxed from where r²SCAN left them after a search in PBEsol, and corrected for its size, with r²SCAN's changes of energy in a larger supercell of 224 atoms", "program": "VASP 6.6.1, with our DFT code for the band gap and the permittivities, and pydefect 0.10.1 for the correction", "known_error": "Hydrogen's levels were 0.13 eV from measured ones on average in eight semiconductors, though in wide gaps it came out deep where a shallow state is also seen; those tests had no larger supercell and no relaxation in the hybrid."}, "notes": ["Charges from +1 to −1 were calculated, in a supercell of 84 atoms whose images lie 11.3 Å apart. There, at one mean-value k-point, away from Γ, VASP relaxed 14 defect structures with PBEsol, and then, with r²SCAN, the best at each charge that the defect held. A relaxation stops, often at its first step in the second functional, once it is predicted to gain under 4 meV more in the first or 8 meV in the second, and that gain is counted. One that runs out of steps may have up to 50 meV left. The size correction (after Kumagai and Oba) uses a static permittivity of 7.6 to 8.3 by axis.", "Only its likeliest places were calculated, so a lower one may have been missed. Only the nearest neighbours are listed, so longer bonds may be left out.", "In our tests on nine oxides of Zn, Cd or main-group metals, DD-RSH-CAM's gap was always wider than the measured one, by 0.7 eV on average. So this gap may be too wide, and levels may lie nearer one edge or both than is given.", "The remaining notes are on the crystal's structure and ground state.", "The gap in r²SCAN is typically 20 to 30% too narrow, by our tests."], "structure": {"cell": {"a": 6.511, "c": 9.376}, "sites": [["Ba", "2a", 0, 0, 0], ["Si", "2c", "1/3", "2/3", 0], ["Si", "6k", 0.4544, 0.0328, 0.25], ["O", "6k", 0.4024, 0.2567, 0.25], ["O", "12l", 0.1102, 0.4395, 0.107]], "relaxed_in": "r²SCAN", "starting_structure": "a calculated one from the Materials Project"}, "values": {"host_band_gap_eV": 8.5, "stable_charges": [1, -1], "transition_levels": [{"charges": "+1/-1", "above_valence_band_eV": 6.03, "below_conduction_band_eV": 2.47}]}, "ground_state": {"method": "r²SCAN", "program": "our DFT code", "energy_above_hull_meV_per_atom": 9, "magnetic_order": "none"}, "notes_on_the_results": {"notes": ["VASP then relaxed the perfect cell and three of the defect's structures in DD-RSH-CAM, on the same lattice. The perfect cell's atoms moved by up to 0.03 Å, which gained 0.31 eV, and the defect's structures were given the same moves beforehand. The valence-band top is the perfect cell's highest level, moved by r²SCAN's step from its k-point to the true top. The gap of 8.50 eV is DD-RSH-CAM's by our DFT code on r²SCAN's structure, less the 0.10 eV by which relaxing narrowed it at the cell's k-point. DD-RSH-CAM's share of exact exchange falls from 100% at short range to 36% at long range, which is the inverse of the crystal's electronic permittivity, and is half way between at 0.3 Å.", "With r²SCAN, VASP also relaxed the states that are stable or nearly so in a larger supercell, of 224 atoms whose images lie 14.7 Å apart, and corrected them likewise. That changed their energies by −0.04 eV at +1, 0.00 eV at 0 and −0.02 eV at −1. DD-RSH-CAM wasn't run in that cell, and its energies at those charges are given the same changes.", "As the Fermi level rises through the gap, the defect's charge goes from +1 to −1. (+1/−1) lies 6.03 eV above the valence-band top and 2.47 eV below the conduction-band bottom. It takes more than one electron at once (negative U), and there the charge 0 lies 0.58 eV higher.", "Counting from the valence-band top, the study from r²SCAN's energies, in HSE06's gap of 6.2 eV, has (+1/−1) at 4.09 eV. That puts (+1/−1) 2.10 eV below HSE06's conduction-band bottom.", "At a charge of +1, it has 1 O at 0.97 Å. At a charge of −1, it has 1 Si at 1.59 Å.", "The defect's own relaxation in DD-RSH-CAM gained 0.07 eV at +1, 0.01 eV at 0 and 0.02 eV at −1.", "From H₂ gas at 1000 K and 1 bar, whatever else that would form, H⁺ costs −3.52 eV with the Fermi level at the valence-band top."]}, "run_times": {"this_property": ["Our DFT code, r²SCAN DFPT permittivity and Born charges with their ground state (28 atoms, 48 k-points, further k-points of its own for the field's response): 20 s on 16 vCPUs (AMD EPYC).", "Our DFT code, RPA@r²SCAN dielectric matrix at one q-point with its ground state (28 atoms, 4 k-points, 1,436 empty bands, 150 eV screening cutoff): 46 s on 16 vCPUs (AMD EPYC).", "Our DFT code, DD-RSH-CAM single point (28 atoms, 18 k-points): 43 s on 16 vCPUs (AMD EPYC).", "Our DFT code, DD-RSH-CAM's screened stand-in single point with band energies (28 atoms, 18 k-points, bands at 2 k-points): 76 s on 16 vCPUs (AMD EPYC).", "Our DFT code, r²SCAN single point (28 atoms, 48 k-points): 16 s on 4 vCPUs (Intel Xeon 6975P-C).", "Our DFT code, HSE06 single point with band energies (28 atoms, 18 k-points, bands at 2 k-points): 70 s on 16 vCPUs (AMD EPYC).", "Our DFT code, r²SCAN single point with band energies (28 atoms, 75 k-points, bands at 4 k-points): 17 s on 4 vCPUs (AMD EPYC).", "Our DFT code, r²SCAN DFPT Γ-point phonons, permittivity and Born charges with their ground state (28 atoms, 48 k-points, further k-points of its own for the field's response): 5 s on one H100 GPU.", "pydefect, finite-size charge corrections, 19 runs: 2 to 3 s each on 4 vCPUs, summing to 41 s.", "Its runs, timed or not, include those on the perfect crystal, and the semilocal search for the defect's structures."]}}